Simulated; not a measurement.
{"film": "amorphous InGaZnO₄ (cooled at 270 K/ps)", "defect": "one added H", "method": "Plane-wave PAW DFT in VASP 6.6.1, with the potentials In_d, Ga_d_GW, Zn, O and H, at 450 eV, in a periodic amorphous cell of about 72 metal atoms, made self-consistent at the one k-point (¼, ¼, ¼). Each run begins with a rough one in PBEsol, which in a charged cell gives a BRMIX warning, as it starts from neutral atoms. Every run is a single point at a structure that r²SCAN relaxed in our DFT code, in a cell that a learned potential had quenched. A defect's structure is a minimum from a search about one site. It needn't be the lowest there, nor its charge the stable one. The cell has one defect for about 100 O, and a uniform background cancels any charge. Its O are matched to the perfect film's by the least movement, which also names any vacant site, and a distance from the defect is from the nearest of that site and its H. r²SCAN and LAK are meta-GGAs, and HSE06 is a screened hybrid. A quadrupole coupling, as NMR sees it, is C_Q = eQV_zz/h, where V_zz is the largest principal value in size of the electric field gradient at the nucleus, with the atoms at rest and no spin. η is that tensor's asymmetry, from 0 to 1, and near 1 the sign of C_Q means little. Q is 2.85783 for ²H, −25.58 for ¹⁷O, 772 for ¹¹⁵In, 107 for ⁷¹Ga and 122 for ⁶⁷Zn, in mb (Pyykkö, Mol. Phys. 116, 1328, 2018), the last good to 8%. The cores are frozen, so their polarisation is left out. The atoms described are any H, any hydroxyl's O, the nearest metal to any H on metal and, where electrons are trapped, the nearby metal or pair of metals whose spheres gain most s electrons in r²SCAN. Beside an H, those must also match the metals that hold the electrons in our DFT code. If that leaves no O or no metal, the most changed one is added, which is that within 4 Å whose 1s level the defect moves most, up or down. In, Ga and Zn count as bonded to O within 2.65, 2.35 and 2.5 Å, and to H within 2.45, 2.2 and 2.25, and H to O within 1.3.", "film's_making": "The film is modelled by 8 cubic, periodic and stoichiometric cells of 168 atoms, with no surface and no hydrogen of their own. A learned potential cooled each from a melt, at 270 K/ps from 1,900 to 700 K, at no pressure. r²SCAN relaxed the cells to zero pressure, though a cube keeps a shear stress of about 1 GPa, and aged them: it put a vacancy (neutral, and +2) or a proton at each O, or a hydride beside each metal atom, relaxed, undid that and relaxed again, and kept any form that was over 0.04 eV lower with no O–O or metal–metal bond. A wider search can still find lower ones. A sputtered or ALD film isn't made so, and its structure may differ.", "known_errors": "Against PySCF's r²SCAN with all electrons in 11 small molecules, the gradients at In, Ga and Zn were on average 10 to 12% too small with the usual potentials, and 2 to 4% with semicore ones, which free the next s and p shells. With either they were about 4% too small at O, and 3% too large at H. In four cells of amorphous InGaZnO₄, semicore potentials raised In's by 10%, Ga's by 9% and Zn's by 4%. No value here is corrected for that. In five defects' cells with the usual potentials, a cutoff of 600 eV or four k-points moved an element's in r²SCAN by under 1% on average. No larger cell was tried, and no second code has repeated a film.", "lab_check": "Against seven measured couplings of Zn, Ga and O in crystalline oxides and hydroxides, r²SCAN's median miss was 20%, which misses our bar of 15%, LAK's 20% and HSE06's 18%. r²SCAN's were 20 to 26% too small at three Ga, 43% at the one Zn, and up to 17% too large at three O. With semicore potentials, which we tried afterwards, its median miss was 18%. We found none at In or H, or in a film.", "series": "Quadrupole couplings: added H atoms in amorphous InGaZnO₄ (cooled at 270 K/ps)", "cell": {"name": "cell 3, site 121", "atoms_with_no_defect": "In24 Ga24 Zn24 O96", "side_Å": 13.01, "film's_density_g/cm³": 5.75}, "charge": "−1", "hydrogen_is": "a hydroxyl", "atoms_within_4_Å_of_the_defect_or_described_below,_by_their_numbers_in_this_cell,_xyz_in_Å": "H 168: 0.00 0.00 0.00; O 164: 0.36 0.89 0.25; O 138: -0.68 -1.52 -0.50; In 1: -2.44 -0.53 0.16; In 13: 2.53 0.15 0.26; O 108: 1.72 -1.41 1.27; In 14: 0.51 2.48 -1.21; Zn 49: 0.61 1.82 2.09; O 119: -1.57 -1.45 2.10; In 16: 0.04 -2.74 1.22; O 86: 0.06 1.11 -2.89; O 116: 2.48 -0.68 -1.77; In 2: -2.15 0.81 -2.25; Ga 35: 1.18 -0.40 -3.08; O 74: 2.57 2.18 -0.64; Ga 47: -0.87 -2.93 -1.70; O 82: -2.93 1.16 1.58; O 121: -1.55 2.91 -1.28; Zn 55: -2.23 2.77 0.56; O 111: 2.51 1.51 2.10; O 161: 0.31 -2.11 -3.08; O 79: -0.71 3.29 1.80; O 95: -0.31 1.26 3.66; In 6: -2.02 0.18 3.35", "about_this_form": ["Its H is bonded as at charge +1, and metals nearby trap the two further electrons. Except in Ga-rich films with no In, such forms nearly always lie over their site's form at +1 in HSE06, even with the Fermi level at the conduction edge."], "nuclei": [{"nucleus": "²H of atom 168", "is": "a hydroxyl's H", "neighbours_(and_how_many_O_each_metal_has)": "nearest O at 0.991 and 1.74 Å; its O has Zn at 2.07 Å (4 O), In at 2.17 Å (6 O), In at 2.29 Å (6 O)", "C_Q_MHz": {"r²SCAN": 0.213, "LAK": 0.211, "HSE06": 0.213}, "η": {"r²SCAN": 0.04, "LAK": 0.04, "HSE06": 0.04}}, {"nucleus": "¹⁷O of atom 164", "is": "a hydroxyl's O", "neighbours_(and_how_many_O_each_metal_has)": "Zn at 2.07 Å (4 O), In at 2.17 Å (6 O), In at 2.29 Å (6 O); H at 0.991 Å", "from_the_defect_Å": 0.99, "in_the_perfect_film": "Zn at 1.99 Å (4 O), In at 2.13 Å (5 O), In at 2.29 Å (5 O), In at 2.37 Å (6 O)", "moved_from_there_Å": 0.3, "in_the_perfect_film_in_r²SCAN": {"C_Q_MHz": -2.46, "η": 0.46}, "C_Q_MHz": {"r²SCAN": -5.46, "LAK": -5.68, "HSE06": -5.47}, "η": {"r²SCAN": 0.27, "LAK": 0.26, "HSE06": 0.26}}, {"nucleus": "¹¹⁵In of atom 2", "is": "a metal with a share of the trapped electrons", "neighbours": "O at 2.07, 2.20, 2.33 and 2.39 Å; nearest metal In at 2.76 Å", "from_the_defect_Å": 3.21, "in_the_perfect_film": "O at 2.04, 2.10, 2.15, 2.19 and 2.27 Å; nearest metal Ga at 3.21 Å", "moved_from_there_Å": 0.34, "s_electrons_gained_in_r²SCAN": 0.16, "in_the_perfect_film_in_r²SCAN": {"C_Q_MHz": 245, "η": 0.98}, "C_Q_MHz": {"r²SCAN": -273, "LAK": -284, "HSE06": -292}, "η": {"r²SCAN": 0.51, "LAK": 0.48, "HSE06": 0.49}}, {"nucleus": "¹¹⁵In of atom 1", "is": "a metal with a share of the trapped electrons", "neighbours": "O at 2.05, 2.13, 2.26 and 2.32 Å; nearest metal In at 2.76 Å", "from_the_defect_Å": 2.5, "in_the_perfect_film": "O at 2.03, 2.11, 2.13, 2.18 and 2.29 Å; nearest metal Ga at 2.99 Å", "moved_from_there_Å": 0.78, "s_electrons_gained_in_r²SCAN": 0.09, "in_the_perfect_film_in_r²SCAN": {"C_Q_MHz": -229, "η": 0.38}, "C_Q_MHz": {"r²SCAN": 271, "LAK": 273, "HSE06": 286}, "η": {"r²SCAN": 0.84, "LAK": 0.84, "HSE06": 0.83}}], "other_atoms_within_4_Å": {"columns": "the atom (and its neighbours), its distance from the defect in Å, C_Q in MHz in the perfect film in r²SCAN, the same here in r²SCAN, LAK and HSE06, and η here in r²SCAN", "rows": ["O 138 (In2Ga) 1.74 5.99 -2.68 -2.54 -2.82 0.86", "In 13 (6 O) 2.55 -229 -183 -183 -195 0.15", "O 108 (In2Zn) 2.56 -4.90 -4.65 -4.25 -4.94 0.69", "In 14 (6 O, was 5 O) 2.81 234 205 206 215 0.40", "Zn 49 (4 O) 2.84 20.5 25.6 26.0 26.2 0.67", "O 119 (In3Zn) 3.00 3.33 2.37 2.09 2.55 0.79", "In 16 (6 O, was 5 O) 3.00 218 183 180 194 0.50", "O 86 (In3Ga) 3.09 -2.86 -3.13 -3.03 -3.21 0.09", "O 116 (InGa2) 3.12 6.70 6.70 6.26 6.93 0.29", "Ga 35 (4 O) 3.32 13.5 12.4 12.3 12.7 0.44", "O 74 (In2GaZn) 3.43 -3.51 -3.07 -2.91 -3.23 0.61", "Ga 47 (4 O) 3.50 20.0 27.6 27.6 28.8 0.43", "O 82 (In2Zn2, was InGaZn) 3.52 3.10 1.63 -1.55 -1.73 0.99", "O 121 (In2Zn2) 3.53 -2.22 1.60 1.48 1.64 0.14", "Zn 55 (4 O) 3.60 16.1 21.4 21.9 21.6 0.38", "O 111 (InZn3) 3.61 1.42 1.42 1.36 1.41 0.57", "O 161 (Ga3) 3.75 6.61 6.47 6.07 6.67 0.39", "O 79 (GaZn3) 3.82 2.32 1.90 1.84 1.97 0.74", "O 95 (In2Zn2) 3.88 3.66 3.57 3.28 3.72 0.74", "In 6 (5 O) 3.92 359 343 339 361 0.47"]}, "run_times": ["r²SCAN ground state, with core levels and field gradients, in VASP, 2 runs (168 to 169 atoms): 626 to 629 s each on 16 vCPUs (AMD EPYC).", "LAK ground state, with core levels and field gradients, in VASP (169 atoms): 785 s on 16 vCPUs (AMD EPYC).", "HSE06 ground state, with core levels and field gradients, in VASP (169 atoms): 2,863 s on 16 vCPUs (AMD EPYC)."]}